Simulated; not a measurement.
{"formula": "VNiCuZn", "space_group": "P4mm", "property": "electric field gradients and quadrupole couplings", "method": {"name": "r²SCAN", "program": "dft", "known_error": "In our tests on 74 crystals, none a known magnet or with a U, 83 quadrupole couplings lay typically 10% from the measured ones, but small ones can be far off, and in four salts with nearly degenerate d orbitals Fe's Mössbauer splittings were mostly 1.6 to 3 times too large."}, "notes": ["The gradients are those of the magnetic state, whose order, uneven filling of the orbitals or slight distortion can give a site a gradient or an asymmetry that the structure's symmetry forbids.", "The remaining notes are on the crystal's structure and ground state.", "r²SCAN can give a metal moments that are too large, or that the real one lacks, and can choose the wrong order."], "caution": "Some of these results are doubtful; see the notes after them.", "structure": {"cell": {"a": 2.588, "c": 7.232}, "sites": [["V", "1a", 0, 0, 0], ["Ni", "1b", 0.5, 0.5, 0.244], ["Cu", "1b", 0.5, 0.5, 0.7328], ["Zn", "1a", 0, 0, 0.4806]], "relaxed_in": "r²SCAN", "starting_structure": "a calculated one from the Alexandria database"}, "values": {"sites": null}, "ground_state": {"method": "r²SCAN", "program": "dft", "energy_above_hull_meV_per_atom": 53, "magnetic_order": "antiferromagnetic"}, "notes_on_the_results": {"notes": ["The gradients are for atoms at rest. Vzz is the tensor's principal value of largest size, in 10²¹ V/m², and η its asymmetry. C_Q is the size of eQVzz/h, for ⁶³Cu, which has spin 3/2 and Q = −220 mb (Stone, IAEA, INDC(NDS)-0833, 2021). None is given as a value, since a gradient at Cu didn't settle.", "The gradient at Cu didn't settle, since its Vzz of about −0.10 changes by 0.05 on a coarser mesh of k-points.", "Vzz at other sites: V +1.28, Ni +0.86, Zn −0.31.", "At another element's site that isn't called unsure, a coarser mesh of k-points may change the gradient by up to a quarter, or by 0.04 × 10²¹ V/m² where it is small."]}, "run_times": {"this_property": ["r²SCAN single point with electric field gradients, 2 runs (8 atoms, spin-polarised): 54 s (1,960 k-points) and 2.1 min (3,872 k-points) on 16 vCPUs (AMD EPYC)."]}}